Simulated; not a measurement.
{"formula": "Rh7Ge", "space_group": "Fm-3m", "property": "optical response and colour of a metal", "method": {"name": "r²SCAN", "program": "dft", "known_error": "In our tests on 21 metals, its reflectance near 633 nm missed the measured one by 4 percentage points in the median, but by 19 to 28 in copper, TiN and AuAl₂, and in an earlier test by 38 in VN."}, "notes": ["The spectrum is that of independent particles, without local fields or spin–orbit coupling. The free electrons' damping isn't calculated, but taken as 0.1 eV. The transitions between bands are smeared by 0.1 eV, and their lifetimes, which would smooth peaks and dips, are left out.", "A reflectance is a flat surface's at normal incidence, and the colour is that of its mirror reflection in daylight. They and ε are means over polarisations. The film is free-standing and has that mean ε, and the sunlight is AM1.5G. The sphere is far smaller than the wavelength, and a value for a range is a mean over photon energy. The dip is the lowest clear local minimum from 390 to 750 nm, and its place is only rough.", "The lowest plasmon is taken as the first energy at which ε₁ rises through zero with an ε₂ under 2, or under 5 if that zero is sharp. The strongest peak of energy loss can lie far higher. Over 8 eV ε₁ often grazes zero, so the plasmon can be many eV wide, and another zero could have counted. Its energy hasn't been tested against measurement."], "values": {"unscreened_plasma_energy_of_free_electrons_eV": 6.51, "lowest_plasmon_eV": 21.68, "interband_onset_eV": null, "reflectance_percent": {"450 nm": 69, "550 nm": 75, "633 nm": 77, "650 nm": 77}, "permittivity_at_633_nm": {"ε1": -26, "ε2": 30}, "dip_in_reflectance": {"wavelength_nm": 400, "reflectance_percent": 59}, "interband_ε2": {"0.5 eV": 174, "0.75 eV": 91, "1 eV": 67, "1.25 eV": 50, "1.5 eV": 43, "2 eV": 28, "3 eV": 14, "5 eV": 6.1}, "plasmonic_quality_−ε1/ε2_at_633_nm": 0.85, "colour_CIELAB": {"L*": 89, "a*": -1, "b*": 5, "C*": 5}, "sunlight_absorbed_by_an_opaque_piece_percent": 23, "daylight_through_a_10_nm_film_percent": 14, "absorption_of_a_small_sphere_in_water_um2_per_um3": {"400 to 700 nm": 11, "700 to 1350 nm": 2.1}, "mean_interband_ε2_from_800_to_2500_nm": 75}, "structure": {"cell": {"a": 7.608}, "sites": [["Rh", "4a", 0, 0, 0], ["Rh", "24d", 0, 0.25, 0.25], ["Ge", "4b", 0.5, 0.5, 0.5]], "relaxed_in": "r²SCAN", "starting_structure": "a calculated one from the Alexandria database"}, "ground_state": {"method": "r²SCAN", "program": "dft", "energy_above_hull_meV_per_atom": 36, "magnetic_order": "none"}, "notes_on_the_results": {"notes": ["The mean ε₁ first rises through zero at 9.14 eV, but with an ε₂ of 2.3 that is too damped to count as a plasmon. With such a loss a zero counts only if its width is under a fifth of its energy, and this one's width is 4.28 eV. The lowest zero that is sharp, or has little loss, is the plasmon at 21.68 eV.", "The mean ε₂ of the transitions between bands is already over 1 at 0.3 eV, the lowest energy that is looked at, so no onset is given. A clear window, in which it stays under 1 just above the plasmon, is looked for only where the plasmon lies under 5 eV.", "The absorption of a small sphere of it in water has no strong, clear peak between 0.5 and 5 eV, but rises to 85 μm² per μm³ by 5 eV. The sphere's plasmon needs ε₁ near −3.5 and a small ε₂."]}, "run_times": {"this_property": ["r²SCAN single point with independent-particle optics (8 atoms, 8×8×8 k-mesh, 139 bands, k·p interpolation between the k-points): 62 s on 4 vCPUs (AMD EPYC)."]}}